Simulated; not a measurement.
{"step": "Rh(acac)(CO)2* + H* → Rh(CO)2* + Hacac*", "covered_by": "H*, 8 in the cell, or 5.1 a nm²", "abbreviations": {"Hacac": "acetylacetone (enol), C5H8O2", "acac": "acetylacetonate, C5H7O2"}, "face": "Rh(111)", "about": "Part of a network of reactions for the thermal atomic layer deposition of Rh on itself. The slab was cut from the crystal at rev-vdW-DF2's lattice (a = 3.811 Å), and is 6.6 Å thick, with its lowest 50% of atoms held. In rev-vdW-DF2's tests of this slab with Cl, CO and an adatom, a finer k-mesh than the energies' moved an energy of adsorption by up to 0.01 eV (0.6%), a wider cell (where the site was the same) by 0.04 eV (2.1%), and more held layers by 0.06 eV (3.0%), where the percentages are of those energies' mean size. The clean slab has no moment in rev-vdW-DF2, but r²SCAN+rVV10 has a magnetic state that is 3 meV an atom lower, which isn't used.", "method": "Plane-wave PAW DFT in our DFT code. rev-vdW-DF2 made the structures and vibrations, from starts that learned potentials proposed, and r²SCAN+rVV10, optB88-vdW and RPBE are single points on those structures. optB88-vdW is close kin to rev-vdW-DF2, so their agreement shows little. RPBE has no dispersion, so it binds large fragments too weakly, to the slab and to each other. A star marks what is adsorbed. Energies are electronic, with no zero-point energy unless they say so. PET-MAD ran with D3 dispersion. The slab is Rh100, with its lowest 50 atoms held, in a cell of 1.57 nm² by 25 Å, with a dipole correction. Its k-mesh is 2×2 shifted for structures and 3×3 for energies, which are extrapolated from a Gaussian smearing of 0.2 eV. Each energy had a search for lower electronic states. rev-vdW-DF2's also tested for a magnet, and the other methods have spin only where it found one. In a bond or a structure the slab's atoms are marked (s) and the layer's (l), and z is from the slab's highest atom under the layer alone. Atoms count as bonded within 1.22 times the sum of their covalent radii plus 0.1 Å, and hollows of different stacking aren't told apart. Wavenumbers are with the slab held still, so by the reduced mass the stretch of a bond to one of its atoms is too low, by up to about half where that atom is much the lighter. The layer is held still too, so the stretch of a heavy atom's bond to one of its light atoms can be several times too low. The layer's copies are spectators, and whatever the equation names is added to them. Every structure has that same count, which stay whole on the slab but are arranged anew, and its energy is taken against the layer alone, as its own search arranged it, which needn't be the lowest way. What is added can squeeze the spectators into the rest of a small cell, which can cost more than on a wide face at this coverage. Only a metal atom that is added, bare or in a complex, may bond to spectators, and not if one of its ligands is their like. Any other bond to one counts as another species, and so as another step. Whether such a layer would form, or last at a process's temperature, isn't tested here. Each reactant and product is at its lowest found, in a cell of its own with the whole layer. But Rh(acac)(CO)2* was sought by landing the free molecule, so a lower form may lie behind a barrier. A path may pass through such a form, and the values still count from the given one.", "the_layer_alone_in_rev-vdW-DF2": {"copies_by_their_bonds": {"H to 3 Rh": 8}}, "search": "The learned potential PET-MAD began 32 scans, tried tops in 48 further arrangements of the spectators, and refined the lowest. DFT tried 3 of its lowest paths, and a lower one may exist. Moves between sites, of the spectators too, are taken to be faster than the step.", "known_errors": ["Against 15 barriers of small molecules on Ru, Rh, Ir and NiAl, derived from measurements (three are those of functionals that match molecular beams, one of them RPBE), the mean absolute error was 0.41 eV (46% of the mean size) in rev-vdW-DF2, 0.50 (55%) in r²SCAN+rVV10, 0.35 (39%) in optB88-vdW and 0.16 (18%) in RPBE. On average rev-vdW-DF2 put the 7 from the gas 0.56 eV (77%) too low, the 5 splittings on the surface 0.29 eV (31%) too low and the 3 recombinations 0.28 eV (22%) too high. In rev-vdW-DF2, 29 differences between them of over 0.2 eV (0.87 on average) were 58% off, and 86% had the right sign. So rev-vdW-DF2 missed our pass mark (0.2 eV and 25%, with differences under 50% off and 85% right in sign). RPBE met it. Trends between faces are barely tested. No measured case had a halogen, a precursor or a large ligand, or was on Mo or a silicide.", "In all 26 whole reactions that were checked against tabulated enthalpies (of metal halides, carbonyls and RuO₄), all four methods put the way from the gaseous precursor to the film too far uphill, by a mean 1.6 to 1.9 eV a molecule (47% to 57% of the mean size). Their spread doesn't show this error, and how it's shared among the steps is unknown.", "That check is of clean faces. Among spectators only two values were checked, water's binding among O on Ru and CO's barrier to burning among O on Rh (with 0.44 of a layer, against the measured 0.5), and the mean absolute error was 0.18 eV (20% of the mean size) in rev-vdW-DF2, 0.33 (37%) in r²SCAN+rVV10, 0.18 (21%) in optB88-vdW and 0.27 (30%) in RPBE. These are too few for a pass.", "A lower arrangement may exist. A fragment that is no step's reactant has seldom had such a start.", "Of 161 random states and tops on covered faces, a search twice as long from another seed found one lower by over 0.1 eV for 29 (18%), by 1.12 eV at most, and only a higher one for 25. It found one for 1 of the 2 that had none.", "In 14 random cases with no spin in the narrower cells, VASP's r²SCAN+rVV10 gave the saddles' heights over their two ends within 0.008 eV of this program's on average (1.0% of their mean size), and 0.04 eV at worst."], "outcome": "The top is a saddle that was converged on DFT's forces, with a negative curvature along its mode. DFT relaxations from its two sides gave the structures before and after it. Those could stop at 0.05 eV/Å, so either may be a shelf and no true minimum. It's the highest point of a path of several stages, not all of which DFT followed.", "top_above_the_reactants_eV": {"covered": {"rev-vdW-DF2": 1.29, "r²SCAN+rVV10": 1.41, "optB88-vdW": 1.34, "RPBE": 1.33, "range": "0.12 eV, 9% of their mean size (0.12 eV without RPBE)"}, "clean": {"rev-vdW-DF2": 1.3, "r²SCAN+rVV10": 1.44, "optB88-vdW": 1.3, "RPBE": 1.16}}, "rates": {"about": "By transition-state theory, at kT/h over the highest in free energy of the top and the two sides, with no tunnelling, diffusion or count of equivalent paths. Where two fragments meet, a constant is per site, and is to be multiplied by both coverages. The adsorbate's atoms vibrate harmonically on a rigid slab, with imaginary modes and those under 50 cm⁻¹ raised to that, which understates the entropy of what is loosely bound. They leave out the layer's own vibrations and the entropy of its arrangements. The products apart have no energy here, so no rise to them is counted.", "°C": [200, 300, 400], "forward": {"rev-vdW-DF2_zero_point_change_to_the_top_eV": 0.08, "rev-vdW-DF2_prefactor_over_the_top_at_300_°C_per_s": "6.8e+12", "log10_rate_constant_per_s": {"rev-vdW-DF2": [-1.9, 0.7, 2.6], "r²SCAN+rVV10": [-3.1, -0.3, 1.7], "optB88-vdW": [-2.4, 0.3, 2.2], "RPBE": [-2.2, 0.4, 2.3], "range": [1.2, 1.0, 0.9], "range_without_RPBE": [1.2, 1.0, 0.9]}}}, "in_rev-vdW-DF2": {"apart": {"Rh(acac)(CO)2*": "Rh to 3 Rh; C to 1 Rh (×3)", "H*": "H to 3 Rh"}, "along_the_path": {"before": {"eV_against_the_top_on_the_structures_mesh": -1.01, "parting_Rh1–O7_Å": 2.17, "forming_O15–H20_Å": 0.98, "bonded": "Rh to 3 Rh; C to 1 Rh (×5); O to 1 Rh"}, "top": {"eV_against_the_top_on_the_structures_mesh": 0.0, "parting_Rh1–O7_Å": 3.19, "forming_O15–H20_Å": 0.98, "bonded": "Rh to 3 Rh; C to 1 Rh (×4); O to 2 Rh"}, "after": {"eV_against_the_top_on_the_structures_mesh": -0.13, "parting_Rh1–O7_Å": 3.87, "forming_O15–H20_Å": 0.98, "bonded": "Rh to 3 Rh; C to 1 Rh (×4); O to 2 Rh"}}, "at_the_top": {"bonds_to_the_slab_Å": {"Rh1–Rh(s)": [2.5, 2.7, 3.06], "C6–Rh(s)": [2.17], "O7–Rh(s)": [2.2, 2.26], "C8–Rh(s)": [2.24], "C10–Rh(s)": [2.12], "C16–Rh(s)": [1.99]}, "own_bonds_Å": {"C2–C6": 1.51, "C6–O7": 1.35, "C6–C8": 1.44, "C8–C10": 1.47, "C10–C11": 1.52, "C10–O15": 1.41, "Rh1–C16": 1.98, "C16–O17": 1.18, "Rh1–C18": 1.86, "C18–O19": 1.16}, "bader_charge_e": -0.5, "bader_charges_e": {"Rh1": 0.3, "C2": 0.02, "C6": 0.54, "O7": -0.98, "C8": -0.08, "C10": 0.42, "C11": 0.02, "O15": -1.04, "C16": 0.82, "O17": -1.08, "C18": 0.94, "O19": -1.1}, "work_function_eV": {"the_layer_alone": 5.48, "with_it": 5.03}, "wavenumbers_cm-1": "41i 35 48 50 65 70 89 109 158 168 183 202 204 204 215 261 277 303 324 346 356 359 366 405 419 437 453 474 476 554 620 775 832 864 935 983 994 1001 1059 1101 1174 1251 1293 1342 1344 1397 1403 1416 1418 1426 1777 1969 2904 2907 2960 2975 2998 3024 3037 3527", "to_the_nearest_spectators_Å": ["H14–H(l) 3.03", "H13–H(l) 3.10", "H13–H(l) 3.17"], "structure_Å": "Rh1 0.00 0.00 2.13; C2 -5.27 -0.46 2.90; H3 -4.84 -0.56 3.91; H4 -6.28 -0.04 2.98; H5 -5.33 -1.47 2.46; C6 -4.36 0.42 2.08; O7 -3.17 -0.13 1.75; C8 -4.56 1.84 2.10; H9 -5.53 2.15 2.49; C10 -3.54 2.90 2.15; C11 -3.94 4.14 2.93; H12 -3.98 3.90 4.01; H13 -4.92 4.52 2.61; H14 -3.21 4.95 2.79; O15 -2.28 2.41 2.57; C16 -0.55 -1.90 1.94; O17 -0.69 -2.72 2.78; C18 1.45 0.31 3.26; O19 2.42 0.40 3.88; H20 -1.65 3.16 2.56; Rh(s) -0.88 -1.45 0.04; Rh(s) 1.77 -1.35 0.04; Rh(s) 0.50 0.98 -0.11; Rh(s) -4.96 0.98 0.07; Rh(s) -3.56 -1.38 -0.01; Rh(s) -2.18 0.91 0.01; Rh(s) -3.55 3.28 0.07; H(l) -2.22 7.16 0.96; H(l) -4.93 7.14 0.96; H(l) -7.61 4.08 0.98"}}, "notes": ["Some of the clean face's values are from a cell of another width."], "doubts": ["Some of these results are doubtful; see the notes after them."], "notes_on_the_results": {"doubts": ["The new bond has already formed in the minimum before this top. DFT didn't follow the way there, so the barrier may be too low.", "On the clean face, the new bond has already formed in the minimum before the top. DFT didn't follow the way there, so the barrier may be too low."]}, "run_times": ["a search for a fragment's layers with the learned potential PET-MAD (137 atoms): 1,607 s on 16 vCPUs (AMD EPYC).", "anneals by molecular dynamics, and relaxations with a learned potential, and not DFT (108 atoms): 67 s on one shared H100.", "relaxations with a learned potential, and not DFT (108 atoms): 1 s on one shared H100.", "rev-vdW-DF2 relaxation of a slab in our DFT code, 4 runs (108 atoms): 54 to 100 s each on 16 vCPUs (AMD EPYC, Intel Xeon).", "rev-vdW-DF2 single point on a slab in our DFT code, with a search for lower electronic states, 4 runs (108 to 128 atoms): 47 to 1,273 s each on 16 vCPUs (AMD EPYC).", "a search for a fragment's poses with the learned potential PET-MAD (119 atoms): 940 s on 16 vCPUs (AMD EPYC).", "a search for a step's saddles with the learned potential PET-MAD, 3 runs (120 to 128 atoms): 4,298 to 9,323 s each on 16 vCPUs (AMD EPYC).", "a search for a fragment's poses among spectators with the learned potential PET-MAD (127 atoms): 1,590 s on 16 vCPUs (AMD EPYC).", "rev-vdW-DF2 search for a saddle and its ends in our DFT code, with the learned potential PET-MAD choosing the steps (128 atoms): 3,305 s on 16 vCPUs (AMD EPYC).", "r²SCAN+rVV10 single point on a slab in our DFT code, with a search for lower electronic states, 2 runs (108 to 128 atoms): 353 to 575 s each on 16 vCPUs (AMD EPYC).", "optB88-vdW single point on a slab in our DFT code, with a search for lower electronic states, 2 runs (108 to 128 atoms): 99 to 168 s each on 16 vCPUs (AMD EPYC).", "RPBE single point on a slab in our DFT code, with a search for lower electronic states, 2 runs (108 to 128 atoms): 66 to 153 s each on 16 vCPUs (AMD EPYC).", "rev-vdW-DF2 force constants of an adsorbate by finite differences in our DFT code, 4 runs (128 atoms): 1,653 to 2,011 s each on 16 vCPUs (AMD EPYC)."]}